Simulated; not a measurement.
{"formula": "CuNiSbS3", "space_group": "P2_12_12_1", "property": "refractive index and optical absorption", "method": {"name": "r²SCAN by independent particles, moved to HSE06's gap, without excitons, local fields, phonons or spin–orbit coupling", "program": "dft"}, "notes": ["The onsets share the error of HSE06's gap. In our tests on eight compounds of Cr, Fe, Co or Ni without moments, HSE06's gap was always wider than the measured one, by 0.5 to 2.3 eV, about as much as it lay above plain r²SCAN's.", "Coordinates of k are in the reciprocal axes of the conventional cell.", "The remaining notes are on the crystal's structure and ground state.", "r²SCAN puts Cu's and Ag's filled d levels too high, so such a compound's gap is typically 0.6 to 1.1 eV too narrow, and can close."], "caution": "Some of these results are doubtful; see the notes after them.", "values": {"refractive_index_at_long_wavelengths": 3.69, "electronic_permittivity": 13.6, "refractive_index_at_589_nm": 4.6, "refractive_index_at_589_nm_by_polarisation": {"along a": 3.94, "along b": 4.98, "along c": 4.91}, "birefringence_at_long_wavelengths": 0.388, "birefringence_at_589_nm": 1.04, "abbe_number": null, "onset_of_direct_absorption_at_1_per_μm_eV": 1.63, "onset_above_band_gap_eV": 0.21, "onset_of_direct_absorption_at_10_per_μm_eV": 1.77, "direct_absorption_at_589_nm_per_μm": 50, "efficiency_of_an_ideal_solar_cell_0.5_μm_thick_by_direct_absorption_percent": 27.7}, "structure": {"cell": {"a": 4.907, "b": 7.44, "c": 12.326}, "sites": [["Cu", "4a", 0.0201, 0.1209, 0.4366], ["Ni", "4a", 0.0081, 0.6291, 0.7488], ["Sb", "4a", 0.0458, 0.1275, 0.1331], ["S", "4a", 0.2146, 0.1253, 0.9094], ["S", "4a", 0.223, 0.6296, 0.9075], ["S", "4a", 0.2191, 0.3768, 0.7045]], "relaxed_in": "r²SCAN", "starting_structure": "a calculated one from the Materials Project"}, "ground_state": {"method": "r²SCAN", "program": "dft", "energy_above_hull_meV_per_atom": 0, "magnetic_order": "none"}, "notes_on_the_results": {"notes": ["The shift to HSE06's gap, of 0.93 eV, is probably set by d or f levels. It would then be false for the other transitions, and this spectrum far from the real one.", "Every transition is moved up by 0.93 eV, which makes the least direct gap 1.43 eV, as in HSE06. That is also its band gap, to within 0.02 eV.", "The transition across r²SCAN's least direct gap, at a point near k = (0.36, 0, 0), is weak: its Kane energy 2|p|²/m is 0.07 eV, as a mean over polarisations (0.21 along a, 0.00 along b and 0.00 along c). The first transition at that point whose mean Kane energy is 1 eV or more lies 1.71 eV higher.", "Some polarisation reaches 1 per μm at 1.46 eV, and at 1.65 eV all of them do, a spread of 0.19 eV. By axis, it is first reached at 1.46 eV along a, 1.62 eV along b and 1.65 eV along c. In between, the strongest absorption falls back to 0.80 per μm, at 1.60 eV.", "Up to 8 eV, the mean ε₂, smoothed, has a peak of 19 at 2.1 eV.", "Light of 589 nm lies above the direct gap, so the index there is the real part of a complex one, which we haven't tested and which can change fast with the wavelength. The mean index doesn't rise from 656 nm to 486, where it is 5.33 and 3.37, so it has no Abbe number.", "Sunlight (AM1.5G) offers 32.0 mA/cm² above the band gap of 1.42 eV, of which a film 500 nm thick on a mirror, with no reflection at its front, absorbs 26.8. With only the radiative loss of a perfect absorber with that gap, a film's efficiency would be 27.7%. That is as uncertain as the absorption near the edge.", "The shift exceeds the gap that it corrects, so the strength of the absorption near the edge is uncertain. If p, d or f levels of Sb form a band edge, spin–orbit coupling mixes them, which can brighten a weak or forbidden transition, though not one that parity forbids, and can shrink the spread between polarisations."], "on_the_method": {"known_error": "In our test on pyrite, in which so large a shift was set by d levels, this method put the edge of absorption over 1 eV too high."}}, "run_times": {"this_property": ["HSE06 single point with band energies (24 atoms, 54 k-points, bands at 5 k-points): 1.7 min on 32 vCPUs (AMD EPYC).", "r²SCAN single point with independent-particle optics, 2 runs (24 atoms, 105 k-points): 33 s (1 k-point for the optics, 49 empty bands) and 8.7 min (108 empty bands) on 16 vCPUs (AMD EPYC).", "Together these used 3.4 vCPU-hours."]}}